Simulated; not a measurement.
{"formula": "AuGeS", "space_group": "Pmn2_1", "property": "phonon spectrum", "method": {"name": "harmonic phonons by finite displacements in r²SCAN", "program": "The DFT code for the forces and phonopy 4.13 for the interpolation, with our own scripts for the force constants and sums", "known_error": "In our tests on crystals that r²SCAN makes metals without moments, the entropy at 298 K was typically 2% from the measured one and at worst 13% too low (13 crystals), the highest optical frequency at Γ, without any longitudinal shift, typically 4% and at worst 14% (14), and the zone's boundary wasn't tested."}, "notes": ["The force constants are from frozen waves at 8 distinct wavevectors, on a superlattice that is at least 7 Å across.", "The electrons are smeared by 0.15 eV, which weakens any anomaly that comes from the Fermi surface.", "The sums over the modes are given whether or not the crystal survives to each temperature, and leave out anharmonicity, thermal expansion and the electrons' part.", "The k-points can move a metal's low modes far: in our tests a denser mesh raised one by half in one metal, and made a large imaginary one real in another.", "An instability that the Fermi surface causes between the calculated wavevectors could be missed, as could a weak one to a uniform strain.", "The Debye temperature is that of a Debye spectrum with the same mean frequency, and can lie far from the usual one, which rests on the sound waves.", "A negative frequency is an imaginary one.", "Wavevectors q are in the reciprocal axes of the conventional cell.", "The values leave out spin–orbit coupling."], "caution": "Some of these results are doubtful; see the notes after them.", "structure": {"cell": {"a": 3.937, "b": 5.08, "c": 6.068}, "sites": [["Au", "2a", 0, 0.236, 0], ["Ge", "2a", 0, 0.0608, 0.3904], ["S", "2a", 0, 0.4282, 0.6104]], "relaxed_in": "r²SCAN", "starting_structure": "a calculated one from the Alexandria database"}, "values": {"has_imaginary_modes": false, "highest_frequency_cm-1": 316, "optical_frequencies_at_gamma_cm-1": [64, 77, 93, 144, 149, 153, 157, 170, 187, 191, 202, 216, 261, 289, 305], "frequencies_at_zone_boundary_cm-1": {"q = (0, 1/2, 0)": [33, 48, 61, 71, 77, 88, 123, 133, 141, 145, 189, 194, 194, 197, 222, 242, 296, 316], "q = (0, 0, 1/2)": [40, 40, 48, 48, 88, 88, 142, 142, 156, 156, 174, 174, 182, 182, 238, 238, 294, 294], "q = (0, 1/2, 1/2)": [50, 50, 64, 64, 100, 100, 123, 123, 128, 128, 197, 197, 202, 202, 240, 240, 290, 290], "q = (1/2, 1/2, 0)": [57, 57, 68, 68, 86, 86, 152, 152, 174, 174, 198, 198, 208, 208, 241, 241, 290, 290], "q = (1/2, 0, 0)": [60, 60, 68, 68, 92, 92, 115, 115, 170, 170, 189, 189, 213, 213, 229, 229, 305, 305], "q = (1/2, 1/2, 1/2)": [65, 65, 72, 72, 86, 86, 137, 137, 171, 171, 184, 184, 211, 211, 236, 236, 298, 298], "q = (1/2, 0, 1/2)": [67, 67, 73, 73, 105, 105, 115, 115, 149, 149, 195, 195, 212, 212, 252, 252, 292, 292]}, "dispersion_cm-1": {"(ζ, 0, 0)": {"ζ = 0": [0, 0, 0, 64, 77, 93, 144, 149, 153, 157, 170, 187, 191, 202, 216, 261, 289, 305], "ζ = 1/8*": [-3, 7, 34, 69, 78, 90, 146, 148, 154, 166, 168, 187, 195, 201, 214, 258, 291, 306], "ζ = 1/4*": [20, 27, 60, 80, 81, 85, 137, 137, 163, 176, 178, 190, 196, 208, 209, 249, 295, 307], "ζ = 3/8*": [43, 44, 73, 75, 88, 89, 120, 124, 165, 176, 184, 195, 205, 210, 219, 239, 301, 307], "ζ = 1/2": [60, 60, 68, 68, 92, 92, 115, 115, 170, 170, 189, 189, 213, 213, 229, 229, 305, 305]}, "(0, ζ, 0)": {"ζ = 0": [0, 0, 0, 64, 77, 93, 144, 149, 153, 157, 170, 187, 191, 202, 216, 261, 289, 305], "ζ = 1/8*": [12, 14, 30, 64, 78, 91, 139, 147, 151, 156, 174, 189, 191, 200, 216, 259, 290, 307], "ζ = 1/4*": [23, 28, 55, 63, 81, 85, 131, 143, 147, 152, 183, 191, 193, 197, 217, 253, 293, 311], "ζ = 3/8*": [30, 41, 62, 71, 76, 85, 125, 136, 143, 147, 190, 191, 194, 196, 220, 246, 295, 314], "ζ = 1/2": [33, 48, 61, 71, 77, 88, 123, 133, 141, 145, 189, 194, 194, 197, 222, 242, 296, 316]}, "(0, 0, ζ)": {"ζ = 0": [0, 0, 0, 64, 77, 93, 144, 149, 153, 157, 170, 187, 191, 202, 216, 261, 289, 305], "ζ = 1/8*": [10, 11, 26, 62, 75, 93, 145, 149, 151, 157, 170, 186, 186, 208, 214, 259, 290, 304], "ζ = 1/4*": [20, 23, 50, 57, 71, 93, 147, 147, 148, 158, 171, 180, 183, 206, 218, 254, 290, 301], "ζ = 3/8*": [30, 35, 50, 58, 76, 93, 143, 144, 152, 157, 172, 178, 178, 193, 229, 247, 292, 297], "ζ = 1/2": [40, 40, 48, 48, 88, 88, 142, 142, 156, 156, 174, 174, 182, 182, 238, 238, 294, 294]}}, "density_of_states": {"bin_width_cm-1": 20, "percent_of_modes": [1, 3, 7, 13, 10, 1, 9, 7, 8, 12, 9, 5, 5, 0, 9, 3]}, "mean_frequency_cm-1": 158, "mean_frequency_by_element_cm-1": {"Au": 90, "Ge": 169, "S": 214}, "debye_temperature_of_the_mean_frequency_K": 302, "widest_gap_cm-1": 28, "branch_groups": [{"branches": 6, "range_cm-1": [0, 105], "kinetic_energy_percent": {"Au": 79, "Ge": 16}}, {"branches": 10, "range_cm-1": [114, 261], "kinetic_energy_percent": {"Ge": 45, "S": 42, "Au": 12}}, {"branches": 2, "range_cm-1": [289, 316], "kinetic_energy_percent": {"S": 74, "Ge": 25}}], "zero_point_energy_meV_per_atom": 29.3, "vibrational_free_energy_meV_per_atom": {"50 K": 28, "100 K": 23, "200 K": 2, "298 K": -31, "600 K": -175, "1000 K": -424}, "vibrational_entropy_J_per_K_mol_atoms": {"50 K": 5.2, "100 K": 13.8, "200 K": 27.3, "298 K": 36.5, "600 K": 53.4, "1000 K": 66.0}, "isochoric_heat_capacity_J_per_K_mol_atoms": {"50 K": 8.4, "100 K": 16.4, "200 K": 22.0, "298 K": 23.5, "600 K": 24.6, "1000 K": 24.8}, "isochoric_specific_heat_at_298_K_J_per_g_K": 0.234, "mean_on_site_force_constant_N_per_m": {"Au": 120, "Ge": 140, "S": 94}, "rms_displacement_along_one_axis_at_298_K_Å": null, "rms_displacement_along_one_axis_at_0_K_Å": null, "rms_displacement_by_axis_at_298_K_Å": null}, "ground_state": {"method": "r²SCAN", "program": "dft", "energy_above_hull_meV_per_atom": 69, "magnetic_order": "none"}, "notes_on_the_results": {"notes": ["No mode is imaginary at the wavevectors that were calculated. Between them the interpolation dips to 13i cm⁻¹ in a few modes, which is probably its own error. Calculated directly at q = (1/8, 1/8, 0), where it gave 13i, the lowest mode is 21 cm⁻¹.", "The zone's boundary is listed only where a wave doubles the cell. The softest mode there has 71% of its kinetic energy on Au and 29% on Ge, and moves the atoms mostly along a.", "The displacements are unsettled and may be far off, and the sums at 50 to 200 K are less sure than the rest, since they rest on the longest waves, which the interpolation makes too soft.", "The dispersion's lines are in the reciprocal axes of the conventional cell, and run from Γ up to the wave that doubles the primitive cell. A point with * is interpolated, which is least sure for the lowest branches, and can make a real mode imaginary. On a superlattice under 10 Å across, a low mode with * can be off by half or more, as one was in our test of HfVGe. Here the interpolation may well make the lowest modes too soft."]}, "run_times": {"this_property": ["r²SCAN single point (6 atoms, 768 k-points): 19 s on 4 vCPUs (AMD EPYC).", "r²SCAN single point, 63 runs: from 10 s (6 atoms, 768 k-points) to 3.1 min (48 atoms, 98 k-points) on 16 vCPUs, summing to 46 min.", "phonopy, phonon spectrum and thermal properties from given force constants (6 atoms): 1 s on 4 vCPUs (AMD EPYC).", "phonopy, phonon density of states from given force constants (6 atoms): 2 s on 4 vCPUs (AMD EPYC).", "phonopy, phonon dispersion from given force constants (6 atoms): 1 s on 4 vCPUs (AMD EPYC).", "Together these used 12 vCPU-hours."]}}